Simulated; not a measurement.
{"formula": "C6H10F6N2Si", "space_group": "P2/c", "property": "Bader charges", "method": {"name": "r²SCAN+rVV10, with Bader's analysis of the density", "program": "our DFT code", "known_error": "In our tests on over 100 crystals, our DFT code's and VASP's mean charges of an element differed by 0.01 e in the median, and by about 0.3 e at most, in perchlorates, where our DFT code's match a calculation with all the electrons."}, "notes": ["Sites are numbered by element in the order of the structure's list, and are given only where an element's atoms differ by 0.05 e or more.", "A Bader charge is not an oxidation state: in a salt it's usually smaller, and in an alloy it also counts how the atoms share the space.", "Our own script averages the atoms' charges, and gives any maximum of the density on a bond between two like atoms of a non-metal or metalloid to those atoms.", "The remaining notes are on the crystal's structure and ground state.", "In a crystal of molecules, the gap in r²SCAN+rVV10 was typically 35 to 45% narrower than by G₀W₀ in our tests."], "structure": {"cell": {"a": 5.456, "b": 11.012, "c": 9.225, "beta": 125.67}, "sites": [["N", "4g", 0.2011, 0.1621, 0.4454], ["H", "4g", 0.0424, 0.1303, 0.4643], ["H", "4g", 0.1666, 0.4219, 0.9143], ["H", "4g", 0.2482, 0.0943, 0.3873], ["H", "4g", 0.3373, 0.3817, 0.5793], ["H", "4g", 0.3968, 0.1796, 0.5695], ["Si", "2e", 0, 0.8639, 0.25], ["C", "4g", 0.0941, 0.4928, 0.3426], ["C", "4g", 0.0966, 0.2745, 0.3427], ["C", "4g", 0.1897, 0.3836, 0.435], ["F", "4g", 0.2044, 0.1344, 0.9759], ["F", "4g", 0.2296, 0.0261, 0.7602], ["F", "4g", 0.2322, 0.2423, 0.7598]], "relaxed_in": "r²SCAN+rVV10", "starting_structure": "a measured one from the Crystallography Open Database"}, "values": {"mean_charges_e": {"N": -1.18, "H": 0.36, "Si": 3.41, "C": 0.1, "F": -0.86}, "charges_of_unlike_sites_e": {"H1": 0.54, "H2": 0.09, "H3": 0.53, "H4": 0.1, "H5": 0.52, "C1": -0.01, "C2": 0.29, "C3": 0.01}, "mean_basin_volumes_Å3": {"N": 11.9, "H": 3.7, "Si": 2.3, "C": 10.8, "F": 14.2}}, "ground_state": {"method": "r²SCAN+rVV10", "program": "our DFT code", "energy_above_hull_meV_per_atom": 125, "magnetic_order": "none"}, "notes_on_the_results": {"notes": ["The basins leave out 6% of the cell, where the density is under 0.001 electrons per bohr³."]}, "run_times": {"this_property": ["Our DFT code, r²SCAN+rVV10 single point with Bader charges (50 atoms, 96 k-points): 29 s on 16 vCPUs (AMD EPYC)."]}}